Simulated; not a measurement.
{"material": "Ti₃Ir on AlAs(110)", "family": "metallic compounds on III–V and II–VI semiconductors", "design": {"semiconductor": "AlAs", "face": "(110)", "contact": "Ti3Ir"}, "name": "Ti₃Ir on AlAs(110)", "semiconductor": "AlAs", "semiconductor_face": "(110)", "contact": "Ti3Ir", "contact_structure": "relaxed from COD 1537950", "contact_space_group": "Pm-3n", "spin": "none, so any magnetic order is left out", "terminating_element": null, "segregated_element": null, "method": "Periodic cells of alternating semiconductor and contact, each with two interfaces and its own orientation of the contact, which takes the strain. The learned potential PET-MAD chose each cell's endings and arrangement. Our DFT code then relaxed all but the semiconductor's middle in r²SCAN (PAW, 480 eV). A barrier joins r²SCAN's Fermi level to the bulk's HSE06 band edges through the electrostatic potential in that middle, with spin–orbit coupling in the valence edge. It and the interface energy are means of the cell's two interfaces. The interface energy is against the bulk semiconductor and the strained contact, whose strain energy is the learned potential's, at the chemical potentials given, which are in the middle of any range that is left free, and against the pure element for any added atoms. That with no reservoir has each cell at the potentials that favour it least, of those that the two crystals allow. A relaxation has settled once its forces are under 0.12 eV/Å and the next step promises under 0.03 eV, or once they are under 0.35 eV/Å and two steps have gained under 0.03 eV.", "check_against_measurements": {"summary": "This method failed its comparison with measurements on such contacts. Against 47 published barriers of cleanly laid contacts on III–V crystals, nearly all pure metals and two on an antimony-covered face, it was 0.30 eV off (root mean square), and 0.19 eV too low on average. The difference between two contacts on one crystal was 0.22 eV off, which is worse than the 0.17 eV of predicting none, though the difference between two semiconductors under one metal did beat that. These compounds, the ordered alloys and interface energies are unchecked. So these values are this method's, and aren't known to be a real contact's.", "properties": {}}, "notes": ["with one cell, the barrier is that of the arrangement found, and another search could give a different one", "arsenic's chemical potential is against its layers as r²SCAN relaxed them, which lie much further apart than in grey arsenic", "every interface is clean and at 0 K; the search lets the outer 3 to 4 Å of each crystal mix, which for a reactive metal can take up most or all of the contact, as that may be only 11 Å thick", "the search is short and can miss the lowest arrangement, and the barriers have no image lowering or band bending", "the k-mesh is shifted to leave out the zone's centre, so states at a band's very edge aren't sampled; a negative barrier means that the Fermi level lies in the band, and its size is rough", "VASP supplied the band edges' small steps from the k-mesh to the true extrema, and the spin–orbit shift"], "caution": "Some of these results are doubtful; see the notes after them.", "electron_barrier_eV": 0.68, "hole_barrier_eV": 1.31, "hse06_band_gap_eV": 1.99, "interface_energy_J_per_m2": 0.37, "interface_energy_with_no_reservoir_J_per_m2": 0.86, "values_are": "means over the cells", "cells_without_a_result": 0, "barrier_standard_error_eV": 0.14, "barrier_standard_error_is": "from the 0.14 eV by which such a contact's cells usually scatter", "chemical_potentials_against_the_elements_eV": {"Al": -0.63, "As": -0.63, "Ti": -0.41, "Ir": -1.24}, "cells": [{"contact_face": "(110)", "contact_strains_percent": [-1.6, -1.6], "area_angstrom2": 68.4, "formula": "Al36As40Ir16Ti52", "electron_barrier_eV": 0.68, "hole_barrier_eV": 1.31, "interface_energy_J_per_m2": 0.37, "rough_electron_barriers_at_the_semiconductors_upper_and_lower_faces_from_the_field_in_its_middle_eV": [0.74, 0.62], "k_mesh": [4, 4, 1], "largest_force_eV_per_angstrom": 0.106, "relaxation_settled": true, "thickest_mixed_layer_angstrom": 1.0, "contact_atoms": 68, "contact_atoms_over_3.6_angstrom_from_the_semiconductors": 42, "structure_from_the_learned_potential": {"lattice_angstrom": [[4.014, 5.676, 0.0], [-8.028, 5.676, 0.0], [4.179, -0.009, 40.293]], "species": ["Ti", "Ti", "Ti", "Ti", "Ti", "Ti", "Ti", "Ti", "Ir", "Ir", "Ir", "Ir", "Al", "Ti", "Ti", "Ti", "As", "Al", "Ti", "As", "As", "As", "As", "As", "Al", "Al", "Al", "Al", "Al", "Al", "As", "As", "As", "Al", "As", "Al", "As", "Al", "As", "Al", "As", "Al", "As", "Al", "As", "Al", "As", "Al", "As", "Al", "As", "Al", "As", "Al", "As", "Al", "As", "Al", "As", "Al", "As", "Al", "As", "Al", "As", "Al", "As", "Al", "As", "Al", "As", "Al", "As", "Al", "As", "As", "As", "As", "Al", "Al", "Al", "Al", "Al", "Al", "As", "As", "As", "As", "Al", "As", "As", "Ti", "Ti", "Ti", "Ti", "As", "Ti", "Ti", "Ti", "Ti", "Ti", "Ti", "Ti", "Ti", "Ir", "Ir", "Ir", "Ir", "Ti", "Ti", "Ti", "Ti", "Ti", "Ti", "Ti", "Ti", "Ti", "Ti", "Ti", "Ti", "Ir", "Ir", "Ir", "Ir", "Ti", "Ti", "Ti", "Ti", "Ti", "Ti", "Ti", "Ti", "Ti", "Ti", "Ti", "Ti", "Ir", "Ir", "Ir", "Ir", "Ti", "Ti", "Ti", "Ti"], "cartesian_positions_angstrom": [[0.108, 8.602, -15.64], [-1.945, 10.031, -15.576], [2.082, 7.16, -15.539], [-3.93, 11.44, -15.499], [-2.441, 7.128, -14.83], [1.593, 4.327, -14.687], [-1.449, 4.364, -14.691], [-5.428, 7.162, -14.662], [-3.856, 5.084, -13.97], [0.104, 6.552, -13.878], [-3.894, 9.255, -13.856], [0.05, 2.131, -13.811], [-1.292, 8.65, -13.138], [-2.454, 2.802, -12.764], [-6.386, 5.644, -12.702], [2.591, 5.793, -12.674], [-0.055, 4.423, -12.369], [-6.029, 8.484, -12.33], [-3.63, 7.083, -12.17], [-4.103, 4.403, -11.591], [-3.927, 9.64, -11.419], [1.957, 7.201, -10.306], [-1.972, 7.103, -10.104], [-5.962, 7.174, -10.077], [0.008, 5.656, -10.129], [3.998, 5.866, -9.91], [-3.958, 5.783, -9.603], [-1.97, 2.774, -8.104], [-2.043, 8.466, -8.062], [-6.026, 8.568, -8.01], [-0.01, 4.266, -8.09], [-4.007, 9.963, -8.021], [-4.014, 4.128, -7.897], [-4.014, 5.676, -6.021], [-2.007, 7.095, -6.021], [-8.028, 5.676, -6.021], [-6.021, 7.095, -6.021], [0.0, 5.676, -6.021], [-2.007, 1.419, -6.021], [-2.007, 8.514, -4.014], [-4.014, 4.257, -4.014], [-6.021, 8.514, -4.014], [-4.014, 9.934, -4.014], [-2.007, 2.838, -4.014], [0.0, 4.257, -4.014], [-4.014, 5.676, -2.007], [-2.007, 7.095, -2.007], [0.0, 0.0, -2.007], [-6.021, 7.095, -2.007], [0.0, 5.676, -2.007], [-2.007, 1.419, -2.007], [-2.007, 8.514, 0.0], [-4.014, 4.257, 0.0], [-6.021, 8.514, 0.0], [-4.014, 9.934, 0.0], [-2.007, 2.838, 0.0], [0.0, 4.257, 0.0], [-4.014, 5.676, 2.007], [-2.007, 7.095, 2.007], [-8.028, 5.676, 2.007], [-6.021, 7.095, 2.007], [0.0, 5.676, 2.007], [-2.007, 1.419, 2.007], [-2.007, 8.514, 4.014], [-4.014, 4.257, 4.014], [2.007, 2.838, 4.014], [-4.014, 9.934, 4.014], [-2.007, 2.838, 4.014], [0.0, 4.257, 4.014], [-4.014, 5.676, 6.021], [-2.007, 7.095, 6.021], [-8.028, 5.676, 6.021], [-6.021, 7.095, 6.021], [0.0, 5.676, 6.021], [-2.007, 1.419, 6.021], [-4.011, 9.89, 7.941], [-4.056, 4.212, 8.027], [0.031, 4.302, 8.098], [-1.996, 2.891, 8.002], [-2.033, 8.471, 8.049], [-6.003, 8.492, 8.056], [3.944, 5.881, 9.692], [0.085, 5.877, 10.022], [-4.036, 5.524, 10.081], [-1.974, 1.677, 10.085], [-2.115, 7.065, 10.125], [-5.986, 7.092, 10.157], [-4.618, 9.999, 11.469], [-3.602, 7.894, 12.138], [-3.851, 3.699, 12.256], [0.151, 4.886, 12.303], [1.757, 2.902, 12.55], [-1.466, 2.797, 12.524], [-2.232, 5.75, 12.576], [-5.39, 5.73, 12.649], [0.167, 0.959, 12.672], [0.234, 7.149, 13.907], [2.184, 5.681, 13.925], [-3.705, 10.02, 13.994], [-1.689, 8.624, 14.016], [-4.261, 7.143, 14.652], [-3.22, 4.435, 14.729], [-0.377, 4.194, 14.75], [0.863, 1.58, 14.943], [2.267, 3.623, 15.629], [-1.753, 6.443, 15.623], [-1.787, 2.184, 15.639], [-5.743, 5.072, 15.668], [-0.246, 8.576, 16.562], [3.724, 5.723, 16.599], [0.741, 5.75, 16.545], [-3.247, 8.578, 16.567], [0.237, 2.92, 17.484], [-3.761, 5.742, 17.428], [-1.767, 4.326, 17.447], [-5.755, 7.174, 17.484], [-1.255, 7.171, 18.383], [2.762, 4.34, 18.382], [1.738, 7.16, 18.392], [-2.257, 9.995, 18.392], [0.246, 5.042, 19.259], [-3.761, 7.872, 19.269], [-3.767, 3.62, 19.265], [0.252, 0.78, 19.273], [-2.286, 5.732, 20.148], [1.753, 2.89, 20.15], [-1.246, 2.929, 20.161], [-5.257, 5.76, 20.164], [2.266, 5.751, 21.043], [-1.77, 8.58, 21.08], [0.243, 7.18, 21.044], [-3.766, 9.991, 21.081], [-3.258, 4.354, 22.008], [0.766, 1.497, 21.992], [-0.264, 4.315, 21.967], [-4.278, 7.147, 22.03], [-1.758, 2.201, 22.856], [-5.766, 5.039, 22.903], [-1.774, 6.458, 22.887], [2.266, 3.603, 22.878], [-0.282, 8.566, 23.749], [3.744, 5.705, 23.732], [0.736, 5.742, 23.662], [-3.253, 8.608, 23.805]]}, "structure_relaxed_in_r2scan": {"lattice_angstrom": [[4.014, 5.676, 0.0], [-8.028, 5.676, 0.0], [4.137, -0.043, 40.299]], "species": ["Ti", "Ti", "Ti", "Ti", "Ti", "Ti", "Ti", "Ti", "Ir", "Ir", "Ir", "Ir", "Al", "Ti", "Ti", "Ti", "As", "Al", "Ti", "As", "As", "As", "As", "As", "Al", "Al", "Al", "Al", "Al", "Al", "As", "As", "As", "Al", "As", "Al", "As", "Al", "As", "Al", "As", "Al", "As", "Al", "As", "Al", "As", "Al", "As", "Al", "As", "Al", "As", "Al", "As", "Al", "As", "Al", "As", "Al", "As", "Al", "As", "Al", "As", "Al", "As", "Al", "As", "Al", "As", "Al", "As", "Al", "As", "As", "As", "As", "Al", "Al", "Al", "Al", "Al", "Al", "As", "As", "As", "As", "Al", "As", "As", "Ti", "Ti", "Ti", "Ti", "As", "Ti", "Ti", "Ti", "Ti", "Ti", "Ti", "Ti", "Ti", "Ir", "Ir", "Ir", "Ir", "Ti", "Ti", "Ti", "Ti", "Ti", "Ti", "Ti", "Ti", "Ti", "Ti", "Ti", "Ti", "Ir", "Ir", "Ir", "Ir", "Ti", "Ti", "Ti", "Ti", "Ti", "Ti", "Ti", "Ti", "Ti", "Ti", "Ti", "Ti", "Ir", "Ir", "Ir", "Ir", "Ti", "Ti", "Ti", "Ti"], "cartesian_positions_angstrom": [[0.129, 8.62, -15.71], [-1.861, 10.083, -15.629], [2.08, 7.142, -15.537], [-3.894, 11.441, -15.447], [-2.406, 7.134, -14.832], [1.632, 4.352, -14.702], [-1.45, 4.356, -14.719], [-5.407, 7.141, -14.665], [-3.777, 5.096, -13.978], [0.099, 6.561, -13.945], [-3.822, 9.25, -13.866], [0.028, 2.136, -13.789], [-1.242, 8.665, -13.17], [-2.434, 2.735, -12.757], [-6.388, 5.618, -12.728], [2.641, 5.786, -12.696], [-0.005, 4.478, -12.421], [-6.03, 8.458, -12.352], [-3.622, 7.07, -12.201], [-4.099, 4.403, -11.603], [-3.966, 9.638, -11.409], [1.92, 7.199, -10.288], [-1.999, 7.098, -10.094], [-5.995, 7.162, -10.061], [-0.02, 5.637, -10.147], [3.968, 5.857, -9.912], [-3.996, 5.78, -9.612], [-1.987, 2.776, -8.106], [-2.06, 8.473, -8.07], [-6.044, 8.561, -8.019], [-0.024, 4.266, -8.079], [-4.028, 9.966, -8.009], [-4.028, 4.133, -7.89], [-4.014, 5.676, -6.021], [-2.007, 7.095, -6.021], [-8.028, 5.676, -6.021], [-6.021, 7.095, -6.021], [0.0, 5.676, -6.021], [-2.007, 1.419, -6.021], [-2.007, 8.514, -4.014], [-4.014, 4.257, -4.014], [-6.021, 8.514, -4.014], [-4.014, 9.934, -4.014], [-2.007, 2.838, -4.014], [0.0, 4.257, -4.014], [-4.014, 5.676, -2.007], [-2.007, 7.095, -2.007], [0.0, 0.0, -2.007], [-6.021, 7.095, -2.007], [0.0, 5.676, -2.007], [-2.007, 1.419, -2.007], [-2.007, 8.514, 0.0], [-4.014, 4.257, 0.0], [-6.021, 8.514, 0.0], [-4.014, 9.934, 0.0], [-2.007, 2.838, 0.0], [0.0, 4.257, 0.0], [-4.014, 5.676, 2.007], [-2.007, 7.095, 2.007], [-8.028, 5.676, 2.007], [-6.021, 7.095, 2.007], [0.0, 5.676, 2.007], [-2.007, 1.419, 2.007], [-2.007, 8.514, 4.014], [-4.014, 4.257, 4.014], [2.007, 2.838, 4.014], [-4.014, 9.934, 4.014], [-2.007, 2.838, 4.014], [0.0, 4.257, 4.014], [-4.014, 5.676, 6.021], [-2.007, 7.095, 6.021], [-8.028, 5.676, 6.021], [-6.021, 7.095, 6.021], [0.0, 5.676, 6.021], [-2.007, 1.419, 6.021], [-3.99, 9.899, 7.944], [-4.046, 4.242, 8.032], [0.034, 4.308, 8.076], [-2.0, 2.904, 8.003], [-2.011, 8.478, 8.054], [-5.996, 8.513, 8.046], [3.968, 5.894, 9.704], [0.093, 5.874, 10.012], [-4.021, 5.576, 10.091], [-1.965, 1.666, 10.064], [-2.078, 7.075, 10.124], [-5.985, 7.136, 10.12], [-4.528, 10.0, 11.492], [-3.613, 7.857, 12.16], [-3.859, 3.654, 12.268], [0.14, 4.853, 12.275], [1.767, 2.885, 12.548], [-1.486, 2.764, 12.534], [-2.251, 5.726, 12.566], [-5.418, 5.682, 12.587], [0.158, 0.931, 12.65], [0.225, 7.113, 13.944], [2.187, 5.649, 13.92], [-3.711, 9.986, 14.057], [-1.704, 8.574, 14.035], [-4.306, 7.084, 14.681], [-3.235, 4.437, 14.725], [-0.42, 4.167, 14.748], [0.863, 1.607, 14.916], [2.255, 3.597, 15.631], [-1.769, 6.416, 15.616], [-1.797, 2.16, 15.617], [-5.749, 5.045, 15.654], [-0.227, 8.55, 16.545], [3.742, 5.728, 16.573], [0.723, 5.695, 16.53], [-3.236, 8.57, 16.548], [0.244, 2.902, 17.473], [-3.769, 5.742, 17.428], [-1.775, 4.305, 17.444], [-5.75, 7.159, 17.48], [-1.233, 7.161, 18.385], [2.772, 4.327, 18.38], [1.744, 7.139, 18.358], [-2.254, 9.968, 18.397], [0.248, 5.025, 19.239], [-3.763, 7.86, 19.268], [-3.762, 3.607, 19.252], [0.25, 0.765, 19.26], [-2.298, 5.719, 20.131], [1.74, 2.865, 20.13], [-1.244, 2.928, 20.116], [-5.253, 5.763, 20.141], [2.269, 5.74, 21.016], [-1.769, 8.558, 21.096], [0.253, 7.191, 21.024], [-3.766, 9.966, 21.076], [-3.238, 4.361, 22.031], [0.737, 1.496, 21.995], [-0.252, 4.305, 21.945], [-4.31, 7.11, 22.063], [-1.775, 2.19, 22.831], [-5.767, 5.012, 22.911], [-1.781, 6.452, 22.888], [2.264, 3.585, 22.859], [-0.296, 8.557, 23.764], [3.751, 5.66, 23.719], [0.754, 5.774, 23.628], [-3.26, 8.567, 23.837]]}}], "notes_on_the_results": {"notes": ["in cell 1 the two interfaces together are rich in the semiconductor's anions, as the search could choose among a face's endings and add atoms; a real contact with fewer to draw on could have another barrier", "the search could add or remove atoms at the chemical potentials given, as if from a reservoir, and the interface energy includes what that gained; had the two crystals been their only source, with pure elements left over, the same cells would give 0.86 J/m², or less if those elements reacted in turn"]}, "run_times": ["structure search with the learned potential PET-MAD (144 atoms): 752 s on 16 vCPUs (AMD EPYC).", "r²SCAN relaxation in our DFT code (144 atoms): 189 s on 16 vCPUs (AMD EPYC).", "r²SCAN single point in our DFT code (144 atoms): 1,068 s on 16 vCPUs (AMD EPYC)."]}